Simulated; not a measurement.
{"formula": "Co2Mn3Sn(PO4)6", "space_group": "P1", "property": "effective masses", "method": {"name": "r²SCAN+U without spin–orbit coupling or phonons, as the bare bands' conductivity masses, averaged over each edge's carriers at 300 K", "program": "The DFT code and BoltzTraP2 26.3.1"}, "notes": ["A carrier's mass is the harmonic mean over directions.", "The distance to the next band is the least at one k-point, among the states within 0.1 eV of the edge.", "A density-of-states mass is that of one band with both spins which would hold as many carriers.", "The moments are held in their order, which a real crystal may have lost at 300 K. Another order, even of nearly the same energy, can halve or double a heavy mass.", "These masses can depend strongly on the U, and with the same U two codes differed by a quarter in one of our tests. Real carriers in such a crystal may hop as small polarons, which are left out.", "Coordinates of k are in the reciprocal axes of the conventional cell.", "The remaining notes are on the crystal's structure and ground state.", "In our tests on oxides, the gap in r²SCAN with a U missed measured ones by 0.5 eV on average, and was about as often too wide as too narrow.", "r²SCAN+U can choose the wrong magnetic order, or give one to a crystal that really has none.", "With a U, an order of the d orbitals can distort a crystal far more than it really does."], "caution": "Some of these results are doubtful; see the notes after them.", "structure": {"cell": {"a": 8.391, "b": 8.396, "c": 8.548, "alpha": 90.92, "beta": 119.13, "gamma": 119.18}, "sites": [["Co", "1a", 0, 0, 0], ["Co", "1a", 0.0153, 0.5037, 0.5095], ["Mn", "1a", 0.2862, 0.3552, 0.6467], ["Mn", "1a", 0.2919, 0.8659, 0.1449], ["Mn", "1a", 0.7195, 0.1485, 0.8622], ["Sn", "1a", 0.7186, 0.6466, 0.362], ["P", "1a", 0.1968, 0.4628, 0.2438], ["P", "1a", 0.2207, 0.964, 0.4664], ["P", "1a", 0.5039, 0.7581, 0.9562], ["P", "1a", 0.506, 0.2521, 0.0488], ["P", "1a", 0.7843, 0.5401, 0.7516], ["P", "1a", 0.8034, 0.0559, 0.5568], ["O", "1a", 0.0195, 0.2606, 0.0817], ["O", "1a", 0.044, 0.7606, 0.4507], ["O", "1a", 0.1589, 0.4491, 0.4014], ["O", "1a", 0.1764, 0.1102, 0.5006], ["O", "1a", 0.1828, 0.6229, 0.1764], ["O", "1a", 0.1873, 0.9485, 0.2711], ["O", "1a", 0.3227, 0.0875, 0.0648], ["O", "1a", 0.333, 0.5944, 0.7636], ["O", "1a", 0.3781, 0.8168, 0.9918], ["O", "1a", 0.3965, 0.3268, 0.9068], ["O", "1a", 0.414, 0.4876, 0.3032], ["O", "1a", 0.443, 0.0069, 0.6284], ["O", "1a", 0.5509, 0.4839, 0.6639], ["O", "1a", 0.5904, 0.0184, 0.399], ["O", "1a", 0.6253, 0.1854, 0.0064], ["O", "1a", 0.6391, 0.7092, 0.1199], ["O", "1a", 0.6861, 0.9238, 0.9382], ["O", "1a", 0.6931, 0.4102, 0.25], ["O", "1a", 0.8172, 0.3852, 0.8237], ["O", "1a", 0.8333, 0.5542, 0.5952], ["O", "1a", 0.835, 0.0731, 0.7538], ["O", "1a", 0.835, 0.8943, 0.5336], ["O", "1a", 0.9448, 0.7382, 0.9057], ["O", "1a", 0.9907, 0.2525, 0.5787]], "relaxed_in": "r²SCAN+U (U = 2.3 eV on Co and 1.7 eV on Mn)", "starting_structure": "a calculated one from the Alexandria database"}, "values": {"electron_mass_mₑ": 6.3, "electron_masses_by_direction_mₑ": {"at 17° from the normal to the bc plane": 4.3, "at 16° from [01−1]": 6.0, "at 8° from [011]": 13}, "electron_density_of_states_mass_mₑ": 2.9, "effective_density_of_conduction_states_at_300_K_per_cm3": 1.2e+20, "conduction_bottom_at": "zone-boundary point k = (0.5, 0, 0)", "distance_to_the_next_conduction_band_of_its_spin_eV": 0.09, "distance_to_the_conduction_bottom_of_the_other_spin_eV": 0.51, "hole_mass_mₑ": 3.4, "hole_masses_by_direction_mₑ": {"at 17° from [011]": 2.7, "at 15° from [11−1]": 3.3, "at 24° from [101]": 4.9}, "hole_density_of_states_mass_mₑ": 2.4, "effective_density_of_valence_states_at_300_K_per_cm3": 9.1e+19, "valence_top_at": "zone-boundary point k = (−0.5, 0.5, 0.5)", "distance_to_the_next_valence_band_of_its_spin_eV": 0.2, "distance_to_the_valence_top_of_the_other_spin_eV": 1.04}, "ground_state": {"method": "r²SCAN+U", "program": "dft", "energy_above_hull_meV_per_atom": 41, "magnetic_order": "ferrimagnetic", "kind_of_order_is_decided_in_this_method": false}, "notes_on_the_results": {"notes": ["The gap of these bands, 0.67 eV, is well under HSE06's, 1.95, but HSE06 can overstate the gaps of such compounds, so either may be the nearer.", "The remaining notes are on the crystal's structure and ground state.", "The crystal's relaxation began in space group R3 with 36 atoms in the primitive cell, and didn't keep that symmetry.", "The magnetic order is undecided, since the lowest states are too close to rank with confidence."], "on_the_method": {"known_error": "We have no test on magnets or on bands as narrow as its electrons' and holes', whose masses depend strongly on the functional and the U, and whose real carriers often hop as small polarons."}}, "run_times": {"this_property": ["r²SCAN+U single point with band energies, 5 runs (36 atoms, 90 k-points, spin-polarised): from 1.7 min (bands at 54 k-points) to 6.4 min (bands at 320 k-points) on 16 vCPUs (AMD EPYC), summing to 19 min.", "BoltzTraP2, band interpolation and Boltzmann transport (36 atoms, 4 bands, 364 irreducible k-points): 5 s on 4 vCPUs (Intel Xeon).", "Together these used 5.1 vCPU-hours."]}}